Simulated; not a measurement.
{"formula": "CaNi2Si", "space_group": "P6_3/mmc", "property": "phonon-limited electrical resistivity", "method": {"name": "Harmonic phonons and their coupling to the electrons by linear response in r²SCAN, without spin–orbit coupling, and then the Boltzmann equation, whose result our own script scales to the converged plasma energy", "program": "dft", "known_error": "In our tests it gave 0.35 to 1.6 times the measured resistivities of 37 compounds, and typically 0.85 times."}, "notes": ["The mesh of phonons stands for a supercell 12 Å wide. The electrons' smearing of 0.4 eV, with which the phonons were calculated, can hide a weak charge-density wave. For the sums over the Fermi surface, the phonons and their coupling were interpolated onto a much denser mesh.", "The resistivity that is given without an axis is the inverse of the conductivity's mean over directions, the mean free path is a mean too, and the plasma energy a root mean square.", "The wire is a square one along the best of three directions at right angles, whose walls scatter every electron diffusely. Wires in other directions may differ: in our two tests on cubic metals, they gave up to 7% more in NiAl, and about twice as much in ReO₃.", "Spin fluctuations are left out, and if they are strong here they would add to the resistivity.", "In our tests on 20 superconductors, λ in r²SCAN was typically 1.5 times the value inferred from experiment."], "values": {"resistivity_300K_microohm_cm": 12, "resistivity_by_axis_300K_microohm_cm": {"a": 8.5, "c": 50}, "resistivity_rise_300K_percent_per_K": 0.37, "resistivity_77K_microohm_cm": 1.6, "resistivity_of_8nm_wire_along_best_of_three_axes_300K_microohm_cm": 15, "current_weighted_mean_free_path_300K_nm": 9.1, "drude_lifetime_300K_fs": 13, "electronic_thermal_conductivity_by_wiedemann_franz_300K_W_per_m_K": 62, "plasma_energy_eV": 5.6, "plasma_energy_by_axis_eV": {"a": 6.6, "c": 2.7}, "root_mean_square_fermi_speed_1e6_m_per_s": 0.61, "states_of_both_spins_at_fermi_level_per_eV_per_atom": 0.54, "electron_phonon_coupling_lambda": 0.34, "transport_electron_phonon_coupling": 0.34, "phonon_energy_below_which_half_of_the_transport_coupling_lies_meV": 20, "phonon_energy_below_which_half_of_the_resistivity_at_77K_lies_meV": 17}, "structure": {"cell": {"a": 3.958, "c": 9.859}, "sites": [["Ca", "2c", "1/3", "2/3", 0.25], ["Ni", "4f", "1/3", "2/3", 0.5385], ["Si", "2a", 0, 0, 0]], "relaxed_in": "r²SCAN", "starting_structure": "a measured one from the Crystallography Open Database"}, "ground_state": {"method": "r²SCAN", "program": "dft", "energy_above_hull_meV_per_atom": 0, "magnetic_order": "none"}, "notes_on_the_results": {"notes": ["In μΩ cm, the resistivity is 1207 times the transport coupling, λ_tr, over the square of the plasma energy in eV, times 0.94 for how fully 300 K excites the phonons, and times 0.94 for the rest: the current favours the states that scatter least, and the bands change within kT of the Fermi level. The rise with temperature and the value at 77 K are by Ziman's formula, which at 77 K lay 10 to 80% above the full Boltzmann equation in our tests.", "The mean free path isn't scaled to the converged plasma energy, and its convergence with the mesh for the Fermi surface wasn't checked. With an eighth of the points on the mesh for the Fermi surface, the resistivity comes out 7% lower, and changes by up to 7% along single directions, and the wire's differs by under 1%. That is usually mostly the coarser mesh's own error, and no error bar. The full mesh's density of states is within 3% of the converged one. The phonons' own mesh wasn't refined. At q = (0.5, 0, 0) and q = (0.5, 0, 0.5) in the reciprocal axes of the cell that is given, where a distortion would double the primitive cell, the phonons are merely interpolated, so an instability there could be missed."]}, "run_times": {"this_property": ["r²SCAN single point, 2 runs (8 atoms): 7 s (108 k-points) and 13 s (735 k-points) on 4 vCPUs (AMD EPYC).", "r²SCAN relaxation (8 atoms, 400 k-points, 5 steps): 17 s on 4 vCPUs (AMD EPYC).", "r²SCAN relaxation (8 atoms, 735 k-points, 5 steps): 9 s on 16 vCPUs (AMD EPYC).", "r²SCAN DFPT electron–phonon coupling with its ground state, Boltzmann resistivity and Eliashberg equations (8 atoms, 486 k-points, 18-point q-mesh, 9,216-point fine k- and q-mesh): 43 min on 60 vCPUs (Intel Xeon).", "Together these used 43 vCPU-hours."]}}